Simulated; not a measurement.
{"material": "amorphous Sb₄₉As₅Se₃₀Te₁₆", "family": "selector and phase-change alloys", "design": {"base": "Sb", "second": "As", "second_percent": 5, "third": "Se", "third_percent": 30, "fourth": "Te", "fourth_percent": 16}, "nominal_atomic_percent": {"As": 5.0, "Sb": 49.0, "Se": 30.0, "Te": 16.0}, "method": "A learned potential (a NEP) cooled 6 melts of about 100 atoms (starting temperature 1200 K) at 0.7 to 2.1 K/ps, under 0.3 GPa, and another, PET-MAD, annealed them. r²SCAN+rVV10 then relaxed each glass's atoms and volume at 0 K. The melts were cooled under a load, which was chosen to bring six trial glasses near their measured densities. So fast a quench leaves more disorder than a real glass has, and the composition may really crystallise or unmix. VASP then calculated the cells in r²SCAN+rVV10 at one k-point, without spin. A cell counts as relaxed if no force is over 0.15 eV/Å. A learned potential proposes how the ions follow a strain or a field, and directions in which it slides are pinned. That can leave one cell's modulus a fifth too high. The moduli are Voigt's averages, an upper bound. Neighbours are counted within 0.4 Å of the sum of their covalent radii but not across four-membered rings, and their means are over the atoms. The mean bond length averages each kind of bond's median. The formation energy is from the elements' crystals and molecules, whose runs had their own cutoff and k-meshes, with no correction. The electrons' responses are plain r²SCAN's. The spectrum is of independent electrons on a finer mesh, with the empty bands raised by HSE06's shift. Tauc's line is fitted where α is 100,000 to 400,000 per cm. The index is at 1550 nm, from that spectrum alone. The index leaves out the defects' absorption, below the Tauc gap or under 0.25 eV in r²SCAN. A nearly gapless cell's index can be a fifth from the others'.", "check_against_measurements": {"summary": "Against measurements on chalcogenide films and glasses, this method's mean error, and its root-mean-square error in a change, were: density 3% low and 4% (32 cases, and 1 with no value); Young's modulus 14% low and 20% (32 cases); index 7% high and 11% (18 cases); dielectric constant κ 4% high and 24% (8 cases, and 2 with no value); Tauc gap 22% low and 29% (27 cases). Over amorphous materials of all sorts, they were 1% high and 2% for 50 bond lengths, and 1% high and 13% for 53 coordination numbers. Between like materials the Tauc gap did no better than predicting no change. There were too few cases to judge dielectric constant κ. No formation energy or thermal conductivity was compared.", "properties": {"density": {"bar": "met", "least_change_taken_as_resolved": "10%"}, "Young's modulus": {"bar": "missed, with an error in a change of 20%, against a bar of 13% and 44% for predicting no change", "least_change_taken_as_resolved": "22%"}, "refractive index": {"bar": "missed, with an error in a change of 11%, against a bar of 3.5% and 22% for predicting no change", "least_change_taken_as_resolved": "13%"}, "mean bond length": {"bar": "missed, with an error in a change of 2.7% among films, against a bar of 2% and 22% for predicting no change", "least_change_taken_as_resolved": "4%"}, "mean coordination number": {"bar": "missed, with an error in a change of 13% (15% among films), against a bar of 10% and 69% for predicting no change", "least_change_taken_as_resolved": "17%"}}, "failed": {"Tauc gap, between like materials": "an error in a change of 29%, against a bar of 9% and 24% for predicting no change"}}, "remarks": ["Tauc's line is fitted to the cells' mean r²SCAN spectrum of independent electrons, raised by that much, where α is 100,000 to 400,000 cm⁻¹."], "density_g_per_cm3": {"mean": 5.595, "standard_error": 0.025, "cells": 6}, "youngs_modulus_gpa": {"mean": 22.196, "standard_error": 0.943, "cells": 6}, "refractive_index": {"mean": 4.541, "standard_error": 0.034, "cells": 4}, "tauc_gap_ev": {"mean": 0.734, "standard_error": 0.004, "cells": 4}, "mean_coordination": {"mean": 2.737, "standard_error": 0.023, "cells": 6}, "mean_bond_length_angstrom": {"mean": 2.763, "standard_error": 0.003, "cells": 6}, "formation_energy_ev_per_atom": {"mean": -0.058, "standard_error": 0.003, "cells": 6}, "reuss_lower_bound_on_youngs_modulus_gpa": 19.675, "neighbours": {"As": {"As": {"number": 0.133, "median_distance_angstrom": 2.464}, "Sb": {"number": 2.9, "median_distance_angstrom": 2.701}, "Se": {"number": 0.067, "median_distance_angstrom": 2.379}, "Te": {"number": 0.1, "median_distance_angstrom": 2.596}}, "Sb": {"As": {"number": 0.296, "median_distance_angstrom": 2.701}, "Sb": {"number": 0.918, "median_distance_angstrom": 2.924}, "Se": {"number": 1.306, "median_distance_angstrom": 2.65}, "Te": {"number": 0.701, "median_distance_angstrom": 2.9}}, "Se": {"Sb": {"number": 2.133, "median_distance_angstrom": 2.65}}, "Te": {"As": {"number": 0.031, "median_distance_angstrom": 2.596}, "Sb": {"number": 2.146, "median_distance_angstrom": 2.9}, "Te": {"number": 0.021, "median_distance_angstrom": 3.001}}}, "spectrum": {"note": "Near and below the gap it includes the defect states that so fast a quench leaves.", "photon_energy_ev": [0.2, 0.7, 1.2, 1.7, 2.2, 2.7, 3.2, 3.7], "epsilon_2": [0.0, 1.99, 7.179, 13.63, 18.931, 19.615, 18.59, 15.841]}, "notes_on_the_results": {"remarks": ["1 of the 6 melts showed Bragg peaks at first, and ended amorphous only when cooled again, faster.", "Cell 1 gave no response to a field. Its ε∞ was very uneven or far too large, as a level in the gap can make it, and is left out.", "Cell 3 gave no response to a field. Its Born charges missed their sum rule by over 0.1 e an atom, as a stalled run's can, and it is left out.", "Cell 4 gave no response to a field. Its Born charges missed their sum rule by over 0.1 e an atom, as a stalled run's can, and it is left out.", "HSE06's highest filled and lowest empty levels at Γ, which may be a defect's, lie 0.67, 0.99, 0.95, 0.97 eV apart in the cells. It puts the six levels on each side of the gap 0.29 eV further apart, on average, than r²SCAN does.", "The cells' own indices are 4.536, 4.641, 4.486, 4.511, and those cells' mean density is 5.621 g/cm³.", "These cells' mean spectrum absorbs at the index's wavelength (α is about 10,000 cm⁻¹), so that figure is the real part."]}, "run_times": ["melt and quench on a learned NEP in LAMMPS, and an anneal on PET-MAD-S 1.6, 6 runs (100 atoms): 1,183 to 1,422 s each on 4 vCPUs (AMD EPYC).", "r²SCAN+rVV10 relaxation in VASP, 6 runs (100 atoms): 610 to 2,421 s each on 16 vCPUs (AMD EPYC, Intel Xeon).", "r²SCAN response to a field in VASP, 4 runs (100 atoms): 3,183 to 7,490 s each on 16 vCPUs (AMD EPYC, Intel Xeon).", "r²SCAN+rVV10 force constants in VASP, 2 runs (100 atoms): 539 to 724 s each on 16 vCPUs (AMD EPYC).", "r²SCAN+rVV10 elastic constants in VASP, 6 runs (100 atoms): 800 to 1,420 s each on 16 vCPUs (AMD EPYC, Intel Xeon).", "HSE06 levels in VASP, 4 runs (100 atoms): 148 to 286 s each on 16 vCPUs (AMD EPYC, Intel Xeon).", "r²SCAN optical spectrum in VASP, 4 runs (100 atoms): 480 to 1,026 s each on 16 vCPUs (AMD EPYC, Intel Xeon)."]}